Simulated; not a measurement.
{"formula": "Sr2AuIn8", "space_group": "P4/mmm", "property": "orbital make-up of the electronic states", "method": {"name": "r²SCAN, with Löwdin's projections of the states", "program": "our DFT code", "known_error": "In our tests on 61 crystals, our DFT code and VASP agreed within 0.05 eV on a centre and 1 point on a share nine times in ten, but another choice of orbitals often changes a share by 10 to 60% of itself, and typically moves a centre by 0.1 eV, or by 0.3 for an early metal's d and 0.7 for a metal's p."}, "notes": ["Our DFT code projects the states on free atoms' orbitals, made orthogonal by Löwdin's method, and our own script averages over energy, so counts and shares are approximate.", "A shell's centre is the mean energy of the middle 80% of its filled states, over all its element's atoms, and its marks are the means around their 10% and 90% points. Its count includes its share of the bonds, so a formally empty shell has one too.", "Energies are from the Fermi level, and states are counted down to −12 eV, or −17 for In 5s and In 5p. A shell may have gaps between its marks, so its centre is a mean and needn't be a level. Weight in a distant band can pull a mark far out, and the centre too.", "Densities of states are of both spins, and are converged to about 5%, except beside narrow peaks and in dips. Those at the Fermi level are averaged over about 0.1 eV, so beside a steep edge they take in its tail.", "The rest of the states lies in shells that aren't named, such as most elements' outer s, or in no orbital, as between the atoms. Most metals' empty p shells aren't projected on, so their neighbours' counts and shares take in part of that weight.", "The empty d shell of Sr is projected on for the shares, and not for the counts.", "The d shell of Sr is wide enough to take in part of the neighbours' states, so its weight at the Fermi level can be too high.", "These states are calculated without spin–orbit coupling, which would split Au 5d and In 5p."], "values": {"filled_shells": {"Au 5d": {"electrons_per_atom": 9.5, "centre_eV": -5.38, "lower_mark_eV": -6.3, "upper_mark_eV": -4.2}, "In 5s": {"electrons_per_atom": 1.3, "centre_eV": -5.15, "lower_mark_eV": -7.9, "upper_mark_eV": -1.7}, "In 5p": {"electrons_per_atom": 2.1, "centre_eV": -2.76, "lower_mark_eV": -6.8, "upper_mark_eV": -0.5}}, "states_at_the_fermi_level_per_eV_per_atom": 0.48, "mean_states_per_eV_per_atom_in_ranges_from_the_fermi_level": {"−1.5 to 0 eV": 0.45, "−0.3 to 0 eV": 0.41, "0 to 0.3 eV": 0.43, "0 to 1.5 eV": 0.42}, "shares_at_the_fermi_level_percent": {"In 5p": 60, "Sr 4d": 19, "In 5s": 15, "Au 5d": 2, "the rest": 4}, "states_at_the_fermi_level_per_eV_per_atom_of_its_element": {"Sr 4d": 0.49, "Au 5d": 0.12, "In 5s": 0.1, "In 5p": 0.4}}, "structure": {"cell": {"a": 4.863, "c": 12.443}, "sites": [["Sr", "2g", 0, 0, 0.3092], ["Au", "1a", 0, 0, 0], ["In", "2e", 0, 0.5, 0.5], ["In", "2h", 0.5, 0.5, 0.2996], ["In", "4i", 0, 0.5, 0.1251]], "relaxed_in": "r²SCAN", "starting_structure": "a calculated one from the Alexandria database"}, "ground_state": {"method": "r²SCAN", "program": "our DFT code", "energy_above_hull_meV_per_atom": 82, "magnetic_order": "none"}, "notes_on_the_results": {"notes": ["Within 1.5 eV of the Fermi level the density of states, per eV and atom and averaged over about 0.1 eV, is highest (0.56) at −1.15 eV. Within 1.5 eV of the Fermi level it is lowest (0.34) at the upper end of that range."]}, "run_times": {"this_property": ["Our DFT code, r²SCAN single point with density of states, 2 runs (11 atoms, 147 k-points, 1,176-point k-mesh for the density of states): 27 to 38 s each on 16 vCPUs (Intel Xeon).", "Of these, the runs added for the analysis of the shells (methods run: r²SCAN) used 7.2 vCPU-minutes.", "Of these, the runs added for the analysis of the Fermi level (methods run: r²SCAN) used 10 vCPU-minutes.", "A calculation may also rest on runs that weren't added for it."]}}